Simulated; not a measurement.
{"formula": "Cs2SeO3", "space_group": "P-3m1", "property": "effective masses", "method": {"name": "r²SCAN without spin–orbit coupling or phonons, as the bare bands' conductivity masses, averaged over each edge's carriers at 300 K", "program": "The DFT code and BoltzTraP2 26.3.1", "known_error": "We have no test on bands as narrow as its holes', whose masses depend strongly on the functional, and whose real carriers often hop as small polarons, while in our tests the electrons' masses of 12 semiconductors were 8% off HSE06's."}, "notes": ["A carrier's mass is the harmonic mean over directions.", "The distance to the next band is the least at one k-point, among the states within 0.1 eV of the edge.", "The remaining notes are on the crystal's structure and ground state.", "The gap in r²SCAN is typically 20 to 30% too narrow, by our tests."], "values": {"electron_mass_mₑ": 2.8, "electron_masses_by_direction_mₑ": {"in the ab plane": 2.7, "along c": 3.2}, "electron_density_of_states_mass_mₑ": 6.5, "effective_density_of_conduction_states_at_300_K_per_cm3": 4.2e+20, "conduction_bottom_at": "K", "distance_to_the_next_conduction_band_eV": 0.11, "hole_mass_mₑ": 3.9, "hole_masses_by_direction_mₑ": {"in the ab plane": 5.1, "along c": 2.6}, "hole_density_of_states_mass_mₑ": 6.7, "effective_density_of_valence_states_at_300_K_per_cm3": 4.4e+20, "valence_top_at": "L", "distance_to_the_next_valence_band_eV": 0.0}, "structure": {"cell": {"a": 6.631, "c": 7.916}, "sites": [["Cs", "1a", 0, 0, 0], ["Cs", "1b", 0, 0, 0.5], ["Cs", "2d", "1/3", "2/3", 0.1534], ["Se", "2d", "1/3", "2/3", 0.6804], ["O", "6i", 0.1996, 0.8004, 0.7715]], "relaxed_in": "r²SCAN", "starting_structure": "a calculated one from the Open Quantum Materials Database"}, "ground_state": {"method": "r²SCAN", "program": "dft", "energy_above_hull_meV_per_atom": 0, "magnetic_order": "none"}, "notes_on_the_results": {"notes": ["The remaining notes are on the crystal's structure and ground state.", "The crystal's relaxation began in space group P-3 with 12 atoms in the primitive cell, and ended within 0.03 Å of the higher symmetry of space group P-3m1."]}, "run_times": {"this_property": ["r²SCAN single point with band energies (12 atoms, 36 k-points, bands at 38 k-points): 16 s on 4 vCPUs (Intel Xeon).", "r²SCAN single point with band energies, 4 runs (12 atoms, 36 k-points): from 17 s to 37 s (both of those: bands at 320 k-points) on 16 vCPUs (Intel Xeon), summing to 99 s.", "BoltzTraP2, band interpolation and Boltzmann transport (12 atoms, 6 bands, 536 irreducible k-points): 7 s on 4 vCPUs (AMD EPYC).", "Together these used 28 vCPU-minutes."]}}